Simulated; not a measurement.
{"formula": "In2Se3", "space_group": "Imm2", "property": "point defect", "of": {"defect": "Se on In's site"}, "method": {"name": "DD-RSH-CAM supercell at one k-point, with the atoms held where r²SCAN+rVV10 left them after a search in PBEsol, and corrected for its size", "program": "VASP 6.6.1, with our DFT code for the band gap and the permittivities, and pydefect 0.10.1 for the correction"}, "notes": ["Charges from +3 to −1 were calculated, in a supercell of 50 atoms whose images lie 12.3 Å apart. There, at one mean-value k-point, away from Γ, VASP relaxed 18 defect structures with PBEsol, and then, with r²SCAN+rVV10, the best at each charge that the defect held. A relaxation stops, often at its first step in the second functional, once it is predicted to gain under 4 meV more in the first or 8 meV in the second, and that gain is counted. One that runs out of steps may have up to 50 meV left. The size correction (after Kumagai and Oba) uses a static permittivity of 9.5 to 16.2 by axis.", "VASP then ran DD-RSH-CAM on four of the defect's structures and on the perfect cell, with the atoms held. Those are the states that were stable in r²SCAN or might become so, and the hybrid hasn't tested any other charge. The valence-band top is the perfect cell's highest level, moved by r²SCAN's step from its k-point to the true top, and the gap of 1.5 eV is DD-RSH-CAM's by our DFT code. DD-RSH-CAM's share of exact exchange falls from 100% at short range to 14% at long range, which is the inverse of the crystal's electronic permittivity, and is half way between at 0.4 Å.", "Only the nearest neighbours are listed, so longer bonds may be left out."], "caution": "Some of these results are doubtful; see the notes after them.", "structure": {"cell": {"a": 4.084, "b": 12.31, "c": 5.777}, "sites": [["In", "4d", 0, 0.1584, 0], ["Se", "2a", 0, 0, 0.2767], ["Se", "4d", 0, 0.3473, 0.2102]], "relaxed_in": "r²SCAN+rVV10", "starting_structure": "a guess, made by putting other elements into another crystal's structure, and relaxing or resizing it with learned potentials"}, "values": {"host_band_gap_eV": 1.45, "stable_charges": [1, 0, -1], "transition_levels": [{"charges": "+1/0", "above_valence_band_eV": 0.3, "below_conduction_band_eV": 1.15}, {"charges": "0/-1", "above_valence_band_eV": 0.53, "below_conduction_band_eV": 0.92}]}, "ground_state": {"method": "r²SCAN+rVV10", "program": "our DFT code", "energy_above_hull_meV_per_atom": 14, "magnetic_order": "none"}, "notes_on_the_results": {"notes": ["As the Fermi level rises through the gap, the defect's charge goes from +1 to 0, then −1. (+1/0) lies 0.30 eV above the valence-band top and 1.15 eV below the conduction-band bottom. (0/−1) lies 0.53 eV above the valence-band top and 0.92 eV below the conduction-band bottom.", "Counting from the valence-band top, the study from r²SCAN+rVV10's energies, in HSE06's gap of 1.1 eV, has (+1/0) unsettled at 0.16 eV; (0/−1) at 0.47 eV. That puts (0/−1) 0.66 eV below HSE06's conduction-band bottom. That study's energy at a charge of 0 isn't plain r²SCAN's, whose self-interaction tends to spread a carrier. The trapped hole's energy is taken from its orbital, as calculated in the same structure without that carrier.", "At a charge of +1, it has 4 Se at 2.34 to 2.84 Å, where In had 4 Se at 2.52 to 2.64 Å. At a charge of 0, with one unpaired electron and 87% of the atoms' spin on two Se, it has 3 Se at 2.32 to 2.76 Å, where In had 4 Se at 2.52 to 2.64 Å (of which 1 Se is now 3.11 Å away), and lies 0.6 Å off the site. At a charge of −1, it has 3 Se at 2.34 to 2.72 Å, where In had 4 Se at 2.52 to 2.64 Å (of which 1 Se is now 3.54 Å away), and lies 0.9 Å off the site.", "With self-interaction taken out, the study in r²SCAN traps a hole 0.47 eV from the valence-band top, at a charge of 0. Methods can differ by half an eV or more on such a carrier, even on one structure.", "The charge 0 is stable by only 0.12 eV, which is within this method's error, so it may not be stable at all.", "The remaining notes are on the crystal's structure and ground state.", "The crystal lies 14 meV per atom above another structure of this formula, one built by analogy with a form of In₂S₃, in space group I4_1/amd.", "Another structure of this formula, a measured one (COD 2106380) in space group P6_1, lies 10 meV per atom below the crystal.", "At its size, the gap in r²SCAN+rVV10 is typically 20 to 40% too narrow, by our tests, and can be under half the real one."], "on_the_method": {"known_error": "This sort of defect wasn't checked systematically, but donors' levels deeper than 0.1 eV were 0.4 eV from measured ones on average, and anion vacancies' 0.2 eV."}}, "run_times": {"this_property": ["Our DFT code, r²SCAN DFPT permittivity and Born charges with their ground state (5 atoms, 243 k-points, further k-points of its own for the field's response): 41 s on 16 vCPUs (AMD EPYC).", "Our DFT code, RPA@r²SCAN dielectric matrix at one q-point with its ground state (5 atoms, 9 k-points, 1,303 empty bands, 150 eV screening cutoff): 47 s on 16 vCPUs (Intel Xeon).", "Our DFT code, DD-RSH-CAM single point (5 atoms, 135 k-points): 85 s on 16 vCPUs (Intel Xeon).", "Our DFT code, DD-RSH-CAM's screened stand-in single point with band energies (5 atoms, 135 k-points, bands at 1 k-point): 67 s on 16 vCPUs (Intel Xeon).", "Our DFT code, r²SCAN single point, 2 runs (5 atoms): 4 s (64 k-points) and 12 s (243 k-points) on 4 vCPUs.", "Our DFT code, r²SCAN single point with band energies, 2 runs (5 atoms, 144 k-points): 8 s (bands at 8 k-points) and 21 s (bands at 163 k-points) on 4 vCPUs.", "Our DFT code, HSE06 single point with band energies (5 atoms, 135 k-points, bands at 1 k-point): 65 s on 16 vCPUs (Intel Xeon).", "Our DFT code, r²SCAN single point with band energies (5 atoms, 135 k-points, bands at 4 k-points): 9 s on 4 vCPUs (Intel Xeon).", "Our DFT code, r²SCAN DFPT Γ-point phonons, permittivity and Born charges with their ground state (5 atoms, 243 k-points, further k-points of its own for the field's response): 67 s on 16 vCPUs (Intel Xeon).", "pydefect, finite-size charge corrections, 24 runs: 2 to 5 s each on 4 vCPUs, summing to 60 s.", "Its runs, timed or not, include those on the perfect crystal, and the semilocal search for the defect's structures."]}}